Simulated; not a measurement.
{"formula": "ScZr2N2", "space_group": "Immm", "property": "electric field gradients and quadrupole couplings", "method": {"name": "r²SCAN", "program": "dft", "known_error": "In our tests on 74 crystals, 83 quadrupole couplings of various elements lay typically 10% from the measured ones, and within 25% four times in five, though small ones can be far off."}, "notes": ["The gradients are for atoms at rest. Vzz is the tensor's principal value of largest size. A coupling is the size of eQVzz/h, for the isotope's tabulated quadrupole moment Q (Stone, IAEA, INDC(NDS)-0833, 2021)."], "caution": "Some of these results are doubtful; see the notes after them.", "values": {"sites": {"Sc": {"Vzz_1e21_V_per_m2": 3.23, "asymmetry": 0.36, "Vzz_axis": "along b", "isotope": "45Sc", "quadrupole_coupling_size_MHz": 17.2, "highest_NQR_line_MHz": 3.64}, "Zr": {"Vzz_1e21_V_per_m2": -5.33, "asymmetry": 0.34, "isotope": "91Zr", "quadrupole_coupling_size_MHz": 22.7, "highest_NQR_line_MHz": 6.66}, "N": {"Vzz_1e21_V_per_m2": -0.6, "asymmetry": 0.28, "isotope": "14N", "quadrupole_coupling_size_MHz": 0.296, "highest_NQR_line_MHz": 0.243}}}, "structure": {"cell": {"a": 3.275, "b": 4.529, "c": 9.784}, "sites": [["Sc", "2a", 0, 0, 0], ["Zr", "4i", 0, 0, 0.319], ["N", "4j", 0.5, 0, 0.1635]], "relaxed_in": "r²SCAN", "starting_structure": "a calculated one from the Alexandria database"}, "ground_state": {"method": "r²SCAN", "program": "dft", "energy_above_hull_meV_per_atom": 107, "magnetic_order": "none"}, "notes_on_the_results": {"notes": ["At Zr and N, a coarser mesh of k-points may change the gradient by up to a quarter, or by 0.04 × 10²¹ V/m² where it is small."]}, "run_times": {"this_property": ["r²SCAN single point with electric field gradients (5 atoms, 5,184 k-points): 11 s on 16 vCPUs (AMD EPYC).", "r²SCAN single point with electric field gradients (5 atoms, 2,560 k-points): 17 s on 4 vCPUs (AMD EPYC).", "Together these used 4.1 vCPU-minutes."]}}